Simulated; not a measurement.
{"formula": "YNb2O5N", "space_group": "P1", "property": "electric field gradients and quadrupole couplings", "method": {"name": "r²SCAN", "program": "dft", "known_error": "In our tests on 74 crystals, 83 quadrupole couplings of various elements lay typically 10% from the measured ones, and within 25% four times in five, though small ones can be far off."}, "notes": ["The gradients are for atoms at rest. Vzz is the tensor's principal value of largest size. A coupling is the size of eQVzz/h, for the isotope's tabulated quadrupole moment Q (Stone, IAEA, INDC(NDS)-0833, 2021). A site's number counts its element's sites in the structure's order.", "The remaining notes are on the crystal's structure and ground state.", "The gap in r²SCAN is typically 20 to 30% too narrow, by our tests."], "caution": "Some of these results are doubtful; see the notes after them.", "values": {"sites": {"Y1": {"Vzz_1e21_V_per_m2": -4.22, "asymmetry": 0.63}, "Y2": {"Vzz_1e21_V_per_m2": -4.34, "asymmetry": 0.49}, "Y3": {"Vzz_1e21_V_per_m2": -4.23, "asymmetry": 0.86}, "Y4": {"Vzz_1e21_V_per_m2": -5.75, "asymmetry": 0.34}, "Nb1": {"Vzz_1e21_V_per_m2": 9.61, "asymmetry": 0.84, "Vzz_axis": "at 30° to its shortest bond (to O)", "isotope": "93Nb", "quadrupole_coupling_size_MHz": 74.3, "highest_NQR_line_MHz": 11.7}, "Nb2": {"Vzz_1e21_V_per_m2": -9.32, "asymmetry": 0.94, "Vzz_axis": "at 60° to its shortest bond (to O)", "isotope": "93Nb", "quadrupole_coupling_size_MHz": 72.1, "highest_NQR_line_MHz": 11.1}, "Nb3": {"Vzz_1e21_V_per_m2": -12.6, "asymmetry": 0.12, "Vzz_axis": "at 63° to its shortest bond (to O)", "isotope": "93Nb", "quadrupole_coupling_size_MHz": 97.2, "highest_NQR_line_MHz": 16.2}, "Nb4": {"Vzz_1e21_V_per_m2": -8.13, "asymmetry": 0.22, "Vzz_axis": "at 41° to its shortest bond (to O)", "isotope": "93Nb", "quadrupole_coupling_size_MHz": 62.9, "highest_NQR_line_MHz": 10.4}, "Nb5": {"Vzz_1e21_V_per_m2": -8.58, "asymmetry": 0.53, "Vzz_axis": "at 32° to its shortest bond (to N)", "isotope": "93Nb", "quadrupole_coupling_size_MHz": 66.4, "highest_NQR_line_MHz": 10.8}, "Nb6": {"Vzz_1e21_V_per_m2": -8.23, "asymmetry": 0.42, "Vzz_axis": "at 33° to its shortest bond (to N)", "isotope": "93Nb", "quadrupole_coupling_size_MHz": 63.7, "highest_NQR_line_MHz": 10.5}, "Nb7": {"Vzz_1e21_V_per_m2": 8.82, "asymmetry": 0.75, "Vzz_axis": "at 44° to its shortest bond (to O)", "isotope": "93Nb", "quadrupole_coupling_size_MHz": 68.2, "highest_NQR_line_MHz": 10.8}, "Nb8": {"Vzz_1e21_V_per_m2": 9.29, "asymmetry": 0.87, "Vzz_axis": "at 86° to its shortest bond (to N)", "isotope": "93Nb", "quadrupole_coupling_size_MHz": 71.9, "highest_NQR_line_MHz": 11.2}, "O1": {"Vzz_1e21_V_per_m2": -2.48, "asymmetry": 0.83, "isotope": "17O", "quadrupole_coupling_size_MHz": 1.53, "highest_NQR_line_MHz": 0.417}, "O2": {"Vzz_1e21_V_per_m2": -2.27, "asymmetry": 0.74, "isotope": "17O", "quadrupole_coupling_size_MHz": 1.41, "highest_NQR_line_MHz": 0.388}, "O3": {"Vzz_1e21_V_per_m2": 1.23, "asymmetry": 0.84, "isotope": "17O", "quadrupole_coupling_size_MHz": 0.762, "highest_NQR_line_MHz": 0.207}, "O4": {"Vzz_1e21_V_per_m2": 1.34, "asymmetry": 0.74, "isotope": "17O", "quadrupole_coupling_size_MHz": 0.827, "highest_NQR_line_MHz": 0.229}, "O5": {"Vzz_1e21_V_per_m2": 2.03, "asymmetry": 0.45, "isotope": "17O", "quadrupole_coupling_size_MHz": 1.26, "highest_NQR_line_MHz": 0.364}, "O6": {"Vzz_1e21_V_per_m2": 2.15, "asymmetry": 0.96, "isotope": "17O", "quadrupole_coupling_size_MHz": 1.33, "highest_NQR_line_MHz": 0.355}, "O7": {"Vzz_1e21_V_per_m2": 1.29, "asymmetry": 0.89, "isotope": "17O", "quadrupole_coupling_size_MHz": 0.801, "highest_NQR_line_MHz": 0.216}, "O8": {"Vzz_1e21_V_per_m2": 1.25, "asymmetry": 0.24, "isotope": "17O", "quadrupole_coupling_size_MHz": 0.774, "highest_NQR_line_MHz": 0.229}, "O9": {"Vzz_1e21_V_per_m2": 1.13, "asymmetry": 0.64, "isotope": "17O", "quadrupole_coupling_size_MHz": 0.698, "highest_NQR_line_MHz": 0.196}, "O10": {"Vzz_1e21_V_per_m2": -3.41, "asymmetry": 0.88, "isotope": "17O", "quadrupole_coupling_size_MHz": 2.11, "highest_NQR_line_MHz": 0.569}, "O11": {"Vzz_1e21_V_per_m2": -2.69, "asymmetry": 0.67, "isotope": "17O", "quadrupole_coupling_size_MHz": 1.67, "highest_NQR_line_MHz": 0.465}, "O12": {"Vzz_1e21_V_per_m2": 1.04, "asymmetry": 0.76, "isotope": "17O", "quadrupole_coupling_size_MHz": 0.641, "highest_NQR_line_MHz": 0.177}, "O13": {"Vzz_1e21_V_per_m2": 1.54, "asymmetry": 0.75, "isotope": "17O", "quadrupole_coupling_size_MHz": 0.953, "highest_NQR_line_MHz": 0.262}, "O14": {"Vzz_1e21_V_per_m2": 1.26, "asymmetry": 0.8, "isotope": "17O", "quadrupole_coupling_size_MHz": 0.78, "highest_NQR_line_MHz": 0.213}, "O15": {"Vzz_1e21_V_per_m2": 2.02, "asymmetry": 0.72, "isotope": "17O", "quadrupole_coupling_size_MHz": 1.25, "highest_NQR_line_MHz": 0.347}, "O16": {"Vzz_1e21_V_per_m2": 1.92, "asymmetry": 0.81, "isotope": "17O", "quadrupole_coupling_size_MHz": 1.19, "highest_NQR_line_MHz": 0.325}, "O17": {"Vzz_1e21_V_per_m2": 1.87, "asymmetry": 0.99, "isotope": "17O", "quadrupole_coupling_size_MHz": 1.16, "highest_NQR_line_MHz": 0.307}, "O18": {"Vzz_1e21_V_per_m2": 1.35, "asymmetry": 0.62, "isotope": "17O", "quadrupole_coupling_size_MHz": 0.833, "highest_NQR_line_MHz": 0.235}, "O19": {"Vzz_1e21_V_per_m2": -2.91, "asymmetry": 0.49, "isotope": "17O", "quadrupole_coupling_size_MHz": 1.8, "highest_NQR_line_MHz": 0.518}, "O20": {"Vzz_1e21_V_per_m2": -2.43, "asymmetry": 0.28, "isotope": "17O", "quadrupole_coupling_size_MHz": 1.51, "highest_NQR_line_MHz": 0.445}, "N1": {"Vzz_1e21_V_per_m2": -2.61, "asymmetry": 0.96, "isotope": "14N", "quadrupole_coupling_size_MHz": 1.29, "highest_NQR_line_MHz": 1.28}, "N2": {"Vzz_1e21_V_per_m2": 1.67, "asymmetry": 0.85, "isotope": "14N", "quadrupole_coupling_size_MHz": 0.824, "highest_NQR_line_MHz": 0.793}, "N3": {"Vzz_1e21_V_per_m2": 1.68, "asymmetry": 0.77, "isotope": "14N", "quadrupole_coupling_size_MHz": 0.831, "highest_NQR_line_MHz": 0.784}, "N4": {"Vzz_1e21_V_per_m2": -3.73, "asymmetry": 0.19, "isotope": "14N", "quadrupole_coupling_size_MHz": 1.84, "highest_NQR_line_MHz": 1.47}}}, "structure": {"cell": {"a": 5.251, "b": 5.645, "c": 14.878, "alpha": 89.76, "beta": 89.96, "gamma": 89.88}, "sites": [["Y", "1a", 0, 0, 0], ["Y", "1a", 0.0018, 0.4835, 0.4996], ["Y", "1a", 0.5002, 0.4682, 0.0007], ["Y", "1a", 0.5061, 0.9551, 0.5001], ["Nb", "1a", 0.0686, 0.0326, 0.6647], ["Nb", "1a", 0.069, 0.5407, 0.831], ["Nb", "1a", 0.4384, 0.4165, 0.3318], ["Nb", "1a", 0.4388, 0.9157, 0.168], ["Nb", "1a", 0.5548, 0.4183, 0.6723], ["Nb", "1a", 0.5683, 0.9252, 0.8393], ["Nb", "1a", 0.9235, 0.5463, 0.1698], ["Nb", "1a", 0.9545, 0.0407, 0.3404], ["O", "1a", 0.1089, 0.8654, 0.24], ["O", "1a", 0.1121, 0.3664, 0.2574], ["O", "1a", 0.1695, 0.3224, 0.9149], ["O", "1a", 0.1711, 0.8091, 0.5842], ["O", "1a", 0.2099, 0.6765, 0.092], ["O", "1a", 0.2777, 0.7935, 0.9097], ["O", "1a", 0.2825, 0.2855, 0.5924], ["O", "1a", 0.3323, 0.6362, 0.4154], ["O", "1a", 0.3327, 0.1445, 0.0861], ["O", "1a", 0.3907, 0.0947, 0.7372], ["O", "1a", 0.6041, 0.1006, 0.2565], ["O", "1a", 0.6695, 0.6303, 0.5847], ["O", "1a", 0.7146, 0.8006, 0.0892], ["O", "1a", 0.7229, 0.2871, 0.4062], ["O", "1a", 0.7857, 0.6752, 0.9081], ["O", "1a", 0.793, 0.1547, 0.591], ["O", "1a", 0.8309, 0.8077, 0.4169], ["O", "1a", 0.8319, 0.3232, 0.0864], ["O", "1a", 0.8858, 0.359, 0.7403], ["O", "1a", 0.8959, 0.8645, 0.758], ["N", "1a", 0.2223, 0.1576, 0.4071], ["N", "1a", 0.3734, 0.5933, 0.7561], ["N", "1a", 0.607, 0.6007, 0.2386], ["N", "1a", 0.6656, 0.153, 0.9131]], "relaxed_in": "r²SCAN", "starting_structure": "a calculated one from the Materials Project"}, "ground_state": {"method": "r²SCAN", "program": "dft", "energy_above_hull_meV_per_atom": 65, "magnetic_order": "none"}, "notes_on_the_results": {"notes": ["By Löwdin's projections, Nb1's d orbitals hold 3.03 electrons, and dxy + dx²−y² − (dxz + dyz)/2 − dz² is +0.01, with z along the axis of Vzz; Nb2's d orbitals hold 3.08 electrons, and dxy + dx²−y² − (dxz + dyz)/2 − dz² is −0.12, with z along the axis of Vzz; Nb3's d orbitals hold 3.12 electrons, and dxy + dx²−y² − (dxz + dyz)/2 − dz² is −0.21, with z along the axis of Vzz. These counts move charge from anions to cations, so they compare only between sites with like neighbours, and to about 0.03 electron. A positive imbalance makes Vzz more positive, but uneven p orbitals, which aren't counted, often outweigh it.", "Where the asymmetry is near 1, Vzz's sign and axis say little.", "The remaining notes are on the crystal's structure and ground state.", "Another structure of this formula, one from the Materials Project in space group P1 too but with its atoms arranged differently, lies 7 meV per atom below the crystal."]}, "run_times": {"this_property": ["r²SCAN single point with electric field gradients (36 atoms, 100 k-points): 48 s on 16 vCPUs (Intel Xeon).", "r²SCAN single point (36 atoms, 100 k-points): 35 s on 16 vCPUs (AMD EPYC).", "Together these used 22 vCPU-minutes."]}}